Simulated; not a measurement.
{"subject": "A step of wet etching: the Ti–O bond of Ti(OSiH₃)₂(OH)–OSiH₃, attacked in water by F⁻, with 3 further water molecules", "context": "The cluster is a free molecule that stands for one site of a silicate of Ti, with no lattice to hold it. A metal starts with at most four neighbours here, fewer than it has in many solids, and so may react far more easily than its film. Its levels include its uptake of water, which is taken to be fast, so they aren't like for like with a nonmetal's. It can take up only the case's own few waters, which it shares with any second metal, so it may still have too few. The etchant is met in ammonium fluoride and buffered HF. Clusters and etchants are crossed systematically, so this needn't be a workable etch, and one step's rate isn't a film's etch rate.", "cluster_smiles": "[OH][Ti:1]([O][SiH3])([O][SiH3])[O:2][SiH3]", "etchant_smiles": "[F-:3]", "numbered_atoms": "1 is the centre, 2 leaves it, and 3 or an atom like it attacks. Protons on N, O, S and halogens are free to move, so the names are of the starting forms.", "total_charge": -1, "method": {"search": "A learned potential (OrbMol-v2), with a correction for the solvent that we fitted to DFT, searched at random for the complexes, intermediates and saddles, with protons passing directly or by way of the other molecules. It kept only paths on which the named etchant breaks the named bond, though a water may bind the centre too, and which leave the cluster's other bonds whole. So an attack by another of the molecules, on another bond or on a capping group may be faster. It also left out structures with a further bridge to a metal, which can be much lower. Most of that search ran on a quicker network that we taught to copy the potential, which then refined the lowest. A second search tried more of the waters on each metal, and other ways of sharing them and their protons, at the minima and saddles of the likelier paths, and a third did so again at those that then seemed to decide the barrier. DFT converged those that seemed clearly lower, and ωB97M-V chose among them. B3LYP-D4 binds each of a metal's ligands about 10 kJ/mol more weakly than ωB97M-V. That, and its liking for H₃O⁺, were then allowed for in choosing those forms, the paths and the side wells. All structures are closed shells, so no path by way of radicals, or of the solid's own electrons and holes, was searched.", "structures_and_vibrations": "B3LYP-D4 in PySCF, in a C-PCM continuum of water with SMD's radii (but at least 2 Å for metals), then converged the lowest candidates, followed each saddle downhill to both its ends by relaxations in short steps, and gave the vibrations, by differences of its forces. Its basis is def2-SVP on H to F, and def2-TZVP on heavier atoms without the main groups' f functions, with diffuse functions on N, chalcogens and halogens. Every structure, vibration and energy here is from DFT or beyond. ", "energies": "Final energies are single points by PySCF, in the def2-TZVPD basis with density fitting, in SMD's continuum of water at 25 °C, with SMD18's radii for Br and I and at least 2 Å for each metal. Elements past Kr have def2's scalar-relativistic core potentials, and there is no other relativity, no spin–orbit coupling and no counterpoise correction. The second continuum is C-PCM, with 1.2 times the van der Waals radii (1.32 Å for H, and at least 2.4 Å for metals) and no surface tensions. The values in a vacuum are on the same structures. There most ions with two or more negative charges don't bind their last electrons, which only the basis holds in. CCSD(T) is a composite estimate of its basis limit in a vacuum, with ωB97M-V's solvation energy added: Hartree–Fock in quadruple zeta, MP2's correlation extrapolated from triple and quadruple zeta (both by PySCF), and Psi4's DLPNO-CCSD(T) less its local MP2 in triple zeta, with its normal cut-offs, but for a tight one on pairs and looser ones on triples. The bases are jun-cc-pV(n+d)Z for H, B to F and Al to Cl, cc-pwCVnZ for the d block, and aug-cc-pwCVnZ less its highest diffuse shell for the heavier p block, with core potentials from Cu on. The d block's outer cores and the heavier p block's d shells are correlated, and other cores are frozen. On 14 small reactions of ours, the local approximation was 0.014 eV (0.6% of their mean size) from canonical CCSD(T) on average, and at most 0.04 eV (3%), and bound every complex a little too weakly.", "charges_and_bond_orders": "Charges, Wiberg's bond orders (both in intrinsic atomic orbitals) and frontier levels are ωB97M-V's in SMD. Atoms are numbered by their lines in that point's own structure, and angles are in degrees.", "free_energies": "A free energy adds to each method's energy the zero-point and thermal terms of a rigid rotor and harmonic oscillator, with Grimme's free-rotor entropy for soft modes, at 1 mol/L. Each state is the lowest arrangement that was found for it, with no symmetry number or entropy of conformers, so values are for one bond. Changes of conformer and of hydrogen bonds, the moves of protons away from an intermediate's centre or within the reactants' and products' complexes, and a metal's uptake of water are all taken to be fast.", "barriers_and_rates": "The barrier is the largest rise in free energy along the path, from the separate reactants, their complex, or any intermediate that is reached before that rise's top. B3LYP-D4, with estimated thermal terms, judges which minima off the path are so reached. But where such a minimum seemed deep enough to raise the barrier, and its way in lay within about 30 kJ/mol of that top, ωB97M-V at 25 °C settles it for all methods. Every method's barrier is along the path that is lowest by ωB97M-V, which needn't be its own lowest. Rates are Eyring's, with no tunnelling or recrossing. The continuum is that of pure water at 25 °C at every temperature, which is a rough stand-in for a hot or concentrated bath, and its own entropy is counted in the energy. Bringing molecules together costs a gas's entropy here, so a barrier from the separate reactants probably grows too fast with temperature, by roughly 15 kJ/mol in 100 K, and these rates give no reliable activation energy."}, "known_errors": "These calculations missed their check against measurements, in every method. On 31 measured rates of molecules in water, ωB97M-V's barriers are 13 kJ/mol (17%) off on average, which is over a hundredfold in rate. It orders 49 of 53 clearly different pairs of molecules' rates rightly, but its differences are about as far off as the measured ones are large. Against 19 etch rates of Si, Ge and their compounds, each taken as one site's barrier, it's 27 kJ/mol (30%) off, and orders only 16 of 21 clear pairs rightly, so it doesn't predict selectivities. Its 22 activation energies are 30 kJ/mol (51%) too low on average. No molecule tested an oxidation, fluoride's attack on Si, or any bond of Si or Ge but Si–O, and nothing tested HfO₂, ZrO₂, a low-k film or any III–V compound but AlN. For metals, ωB97M-V's barriers are 15 kJ/mol (29%) too low on average for eight exchanges on dissolved Al and Ga. Against nine etch rates of metals' oxides they are 44 (54%) too low, and order only 8 of 14 clear pairs rightly. In our own tests, three new searches in place of the one, with an earlier and less thorough way of following them up, moved 102 barriers by 4 kJ/mol (6%) on average, 13 of them by over 10, and by at most 26. Converging and vibrating the structures again in a triple-zeta basis on every atom moved 21 smaller cases' barriers by 1.2 kJ/mol (1.4%) on average, and by at most 4. The forces leave out the grid's response. Adding it, on a finer grid, moved 34 structures' free energies by 0.3 kJ/mol on average (0.4% of a typical barrier), and by at most 3.", "separate_reactants": {"about": "The zero of every level is the cluster alone at 1 mol/L, and the etchant together with its waters at 1 mol/L, each in the continuum. Its metal has taken up no more water there, so the other levels include any that it then binds.", "cluster": {"centre": "Ti2", "centre's_charge": 1.52, "centre's_neighbours": [{"atoms": "Ti2–O7", "group": "O(Si), which leaves", "length_ang": 1.807, "bond_order": 0.95, "charge": -0.88, "hydrogen_bonds_accepted": 0}, {"atoms": "Ti2–O1", "group": "OH", "length_ang": 1.821, "bond_order": 0.98, "charge": -0.79, "hydrogen_bonds_accepted": 0, "angle_from_the_leaving_atom": 108}, {"atoms": "Ti2–O3", "group": "O(Si)", "length_ang": 1.801, "bond_order": 0.95, "charge": -0.88, "hydrogen_bonds_accepted": 0, "angle_from_the_leaving_atom": 110}, {"atoms": "Ti2–O5", "group": "O(Si)", "length_ang": 1.805, "bond_order": 0.94, "charge": -0.88, "hydrogen_bonds_accepted": 0, "angle_from_the_leaving_atom": 110}], "highest_filled_eV": -10.796, "lowest_empty_eV": 0.553, "imaginary_modes_counted_as_real_per_cm": ["7i"]}, "etchant_with_its_waters": {"molecules": "F⁻ + 3 H₂O", "highest_filled_eV": -11.043, "imaginary_modes_counted_as_real_per_cm": ["44i"]}}, "mechanism": "binding first: the metal takes a new group, beside its waters or in place of one, and the bond breaks afterwards", "lowest_path_found": [{"point": "the reactants' complex", "molecules": "Si₃TiH₁₂O₅ + F⁻ + 2 H₂O", "free_energy_at_25_C_kJ_per_mol": {"ωB97M-V": 19.9, "PBE0-D3(BJ)": 22.5, "r²SCAN-D4": 8.5, "LC-ωPBE-D3(BJ)": 27.4, "ωB97M-V in C-PCM": 11.4}, "energy_without_thermal_terms_by_ωB97M-V_kJ_per_mol": -69.9, "centre": "Ti2", "centre's_charge": 1.47, "centre's_neighbours": [{"atoms": "Ti2–O7", "group": "O(Si), which leaves", "length_ang": 1.85, "bond_order": 0.83, "charge": -0.92, "hydrogen_bonds_accepted": 0}, {"atoms": "Ti2–O1", "group": "OH", "length_ang": 1.795, "bond_order": 1.08, "charge": -0.78, "hydrogen_bonds_accepted": 0, "angle_from_the_leaving_atom": 117}, {"atoms": "Ti2–O3", "group": "O(Si)", "length_ang": 1.854, "bond_order": 0.81, "charge": -0.92, "hydrogen_bonds_accepted": 0, "angle_from_the_leaving_atom": 123}, {"atoms": "Ti2–O5", "group": "O(Si)", "length_ang": 1.86, "bond_order": 0.85, "charge": -0.9, "hydrogen_bonds_accepted": 0, "angle_from_the_leaving_atom": 97}, {"atoms": "Ti2–O10", "group": "OH₂", "length_ang": 2.243, "bond_order": 0.26, "charge": -0.75, "hydrogen_bonds_accepted": 0, "angle_from_the_leaving_atom": 82}]}, {"point": "saddle 1", "what": "Between the two ends of its descents, Ti2–F9 forms.", "unstable_mode_per_cm": "92i", "that_mode_mostly_changes": ["Ti2–F9"], "free_energy_at_25_C_kJ_per_mol": {"ωB97M-V": 25.3, "PBE0-D3(BJ)": 27.0, "r²SCAN-D4": 19.7, "LC-ωPBE-D3(BJ)": 28.3, "ωB97M-V in C-PCM": 28.5}, "energy_without_thermal_terms_by_ωB97M-V_kJ_per_mol": -43.7, "centre": "Ti2", "centre's_charge": 1.49, "centre's_neighbours": [{"atoms": "Ti2–O7", "group": "O(Si), which leaves", "length_ang": 1.807, "bond_order": 0.97, "charge": -0.86, "hydrogen_bonds_accepted": 0}, {"atoms": "Ti2–O1", "group": "OH", "length_ang": 1.823, "bond_order": 0.98, "charge": -0.8, "hydrogen_bonds_accepted": 0, "angle_from_the_leaving_atom": 105}, {"atoms": "Ti2–O3", "group": "O(Si)", "length_ang": 1.81, "bond_order": 0.91, "charge": -0.89, "hydrogen_bonds_accepted": 0, "angle_from_the_leaving_atom": 107}, {"atoms": "Ti2–O5", "group": "O(Si)", "length_ang": 1.81, "bond_order": 0.91, "charge": -0.89, "hydrogen_bonds_accepted": 0, "angle_from_the_leaving_atom": 106}, {"atoms": "Ti2–F9", "group": "F", "length_ang": 2.876, "bond_order": 0.06, "charge": -0.66, "hydrogen_bonds_accepted": 4, "angle_from_the_leaving_atom": 168}], "other_imaginary_modes_counted_as_real_per_cm": ["20i", "11i"]}, {"point": "intermediate 1", "what": "an intermediate with the bond whole, and a new group other than water on the metal", "molecules": "Si₃TiH₁₂O₅F⁻ + 2 H₂O", "free_energy_at_25_C_kJ_per_mol": {"ωB97M-V": -10.4, "PBE0-D3(BJ)": 1.7, "r²SCAN-D4": -15.8, "LC-ωPBE-D3(BJ)": 0.2, "ωB97M-V in C-PCM": -19.4}, "energy_without_thermal_terms_by_ωB97M-V_kJ_per_mol": -102.7, "centre": "Ti2", "centre's_charge": 1.49, "centre's_neighbours": [{"atoms": "Ti2–O7", "group": "O(Si), which leaves", "length_ang": 1.876, "bond_order": 0.77, "charge": -0.92, "hydrogen_bonds_accepted": 0}, {"atoms": "Ti2–O1", "group": "OH₂", "length_ang": 2.261, "bond_order": 0.25, "charge": -0.74, "hydrogen_bonds_accepted": 0, "angle_from_the_leaving_atom": 88}, {"atoms": "Ti2–O3", "group": "O(Si)", "length_ang": 1.929, "bond_order": 0.68, "charge": -0.97, "hydrogen_bonds_accepted": 0, "angle_from_the_leaving_atom": 93}, {"atoms": "Ti2–O5", "group": "O(Si)", "length_ang": 1.871, "bond_order": 0.82, "charge": -0.91, "hydrogen_bonds_accepted": 0, "angle_from_the_leaving_atom": 94}, {"atoms": "Ti2–F9", "group": "F", "length_ang": 1.891, "bond_order": 0.62, "charge": -0.59, "hydrogen_bonds_accepted": 0, "angle_from_the_leaving_atom": 172}, {"atoms": "Ti2–O10", "group": "OH", "length_ang": 1.952, "bond_order": 0.66, "charge": -0.84, "hydrogen_bonds_accepted": 1, "angle_from_the_leaving_atom": 89}]}, {"point": "saddle 2", "what": "Between the two ends of its descents, H26 moves from O11 to O7.", "unstable_mode_per_cm": "400i", "that_mode_mostly_changes": ["O7–H26", "O11–H26"], "free_energy_at_25_C_kJ_per_mol": {"ωB97M-V": 30.9, "PBE0-D3(BJ)": 32.1, "r²SCAN-D4": 18.1, "LC-ωPBE-D3(BJ)": 32.3, "ωB97M-V in C-PCM": 37.2}, "energy_without_thermal_terms_by_ωB97M-V_kJ_per_mol": -61.7, "centre": "Ti2", "centre's_charge": 1.4, "centre's_neighbours": [{"atoms": "Ti2–O7", "group": "O(Si), which leaves", "length_ang": 2.089, "bond_order": 0.39, "charge": -0.94, "hydrogen_bonds_accepted": 1}, {"atoms": "Ti2–O1", "group": "O", "length_ang": 1.66, "bond_order": 1.83, "charge": -0.75, "hydrogen_bonds_accepted": 0, "angle_from_the_leaving_atom": 102}, {"atoms": "Ti2–O3", "group": "O(Si)", "length_ang": 1.974, "bond_order": 0.54, "charge": -0.98, "hydrogen_bonds_accepted": 1, "angle_from_the_leaving_atom": 85}, {"atoms": "Ti2–O5", "group": "O(Si)", "length_ang": 1.942, "bond_order": 0.64, "charge": -0.99, "hydrogen_bonds_accepted": 0, "angle_from_the_leaving_atom": 151}, {"atoms": "Ti2–F9", "group": "F", "length_ang": 1.941, "bond_order": 0.5, "charge": -0.6, "hydrogen_bonds_accepted": 1, "angle_from_the_leaving_atom": 84}], "other_changing_bonds": [{"atoms": "O7–H26", "length_ang": 1.27, "bond_order": 0.36}, {"atoms": "O11–H26", "length_ang": 1.153, "bond_order": 0.47}]}, {"point": "intermediate 2", "what": "an intermediate with the bond whole, and a new group other than water on the metal", "molecules": "Si₃TiH₁₀O₄F⁻ + 3 H₂O", "free_energy_at_25_C_kJ_per_mol": {"ωB97M-V": 16.3, "PBE0-D3(BJ)": 23.5, "r²SCAN-D4": 12.7, "LC-ωPBE-D3(BJ)": 18.8, "ωB97M-V in C-PCM": 15.5}, "energy_without_thermal_terms_by_ωB97M-V_kJ_per_mol": -81.5, "note": "It's the same molecule as intermediate 3, but for its conformer and any protons away from the centre, with a like group named as the one that leaves. So no saddle need be crossed between them.", "centre": "Ti2", "centre's_charge": 1.41, "centre's_neighbours": [{"atoms": "Ti2–O7", "group": "OH(Si), which leaves", "length_ang": 2.236, "bond_order": 0.24, "charge": -0.86, "hydrogen_bonds_accepted": 0}, {"atoms": "Ti2–O1", "group": "O", "length_ang": 1.664, "bond_order": 1.79, "charge": -0.76, "hydrogen_bonds_accepted": 0, "angle_from_the_leaving_atom": 89}, {"atoms": "Ti2–O3", "group": "O(Si)", "length_ang": 1.939, "bond_order": 0.61, "charge": -0.97, "hydrogen_bonds_accepted": 1, "angle_from_the_leaving_atom": 82}, {"atoms": "Ti2–O5", "group": "O(Si)", "length_ang": 1.929, "bond_order": 0.63, "charge": -0.97, "hydrogen_bonds_accepted": 1, "angle_from_the_leaving_atom": 83}, {"atoms": "Ti2–F9", "group": "F", "length_ang": 1.877, "bond_order": 0.64, "charge": -0.6, "hydrogen_bonds_accepted": 0, "angle_from_the_leaving_atom": 168}]}, {"point": "saddle 3", "what": "Between the two ends of its descents, Ti2–O7 breaks.", "unstable_mode_per_cm": "18i", "that_mode_mostly_changes": ["Ti2–O7"], "free_energy_at_25_C_kJ_per_mol": {"ωB97M-V": 20.9, "PBE0-D3(BJ)": 22.7, "r²SCAN-D4": 16.0, "LC-ωPBE-D3(BJ)": 24.8, "ωB97M-V in C-PCM": 14.3}, "energy_without_thermal_terms_by_ωB97M-V_kJ_per_mol": -71.2, "centre": "Ti2", "centre's_charge": 1.46, "centre's_neighbours": [{"atoms": "Ti2–O7", "group": "OH(Si), which leaves", "length_ang": 3.26, "bond_order": 0, "charge": -0.91, "hydrogen_bonds_accepted": 0}, {"atoms": "Ti2–O1", "group": "O", "length_ang": 1.692, "bond_order": 1.55, "charge": -0.78, "hydrogen_bonds_accepted": 2, "angle_from_the_leaving_atom": 77}, {"atoms": "Ti2–O3", "group": "O(Si)", "length_ang": 1.851, "bond_order": 0.8, "charge": -0.94, "hydrogen_bonds_accepted": 0, "angle_from_the_leaving_atom": 71}, {"atoms": "Ti2–O5", "group": "O(Si)", "length_ang": 1.852, "bond_order": 0.8, "charge": -0.94, "hydrogen_bonds_accepted": 0, "angle_from_the_leaving_atom": 71}, {"atoms": "Ti2–F9", "group": "F", "length_ang": 1.844, "bond_order": 0.69, "charge": -0.57, "hydrogen_bonds_accepted": 0, "angle_from_the_leaving_atom": 175}]}, {"point": "the products' complex", "molecules": "Si₂TiH₈O₄F⁻ + SiH₄O + 2 H₂O", "free_energy_at_25_C_kJ_per_mol": {"ωB97M-V": 11.2, "PBE0-D3(BJ)": 16.6, "r²SCAN-D4": 5.0, "LC-ωPBE-D3(BJ)": 15.2, "ωB97M-V in C-PCM": 7.3}, "energy_without_thermal_terms_by_ωB97M-V_kJ_per_mol": -83.6, "centre": "Ti2", "centre's_charge": 1.45, "centre's_neighbours": [{"atoms": "Ti2–O7", "group": "OH(Si), which leaves", "length_ang": 3.747, "bond_order": 0, "charge": -0.94, "hydrogen_bonds_accepted": 0}, {"atoms": "Ti2–O1", "group": "O", "length_ang": 1.7, "bond_order": 1.53, "charge": -0.77, "hydrogen_bonds_accepted": 2}, {"atoms": "Ti2–O3", "group": "O(Si)", "length_ang": 1.891, "bond_order": 0.74, "charge": -0.95, "hydrogen_bonds_accepted": 0}, {"atoms": "Ti2–O5", "group": "O(Si)", "length_ang": 1.883, "bond_order": 0.72, "charge": -0.96, "hydrogen_bonds_accepted": 0}, {"atoms": "Ti2–F9", "group": "F", "length_ang": 1.886, "bond_order": 0.61, "charge": -0.61, "hydrogen_bonds_accepted": 0}, {"atoms": "Ti2–O10", "group": "OH₂", "length_ang": 2.214, "bond_order": 0.27, "charge": -0.74, "hydrogen_bonds_accepted": 0}]}], "barrier": {"at_25_C_kJ_per_mol": {"ωB97M-V": 41.2, "PBE0-D3(BJ)": 32.1, "r²SCAN-D4": 33.9, "LC-ωPBE-D3(BJ)": 32.3, "ωB97M-V in C-PCM": 56.6}, "range_over_the_methods_kJ_per_mol": 24.5, "that_range_as_percent_of_ωB97M-V's_barrier": 59, "by_ωB97M-V_it_runs": "from intermediate 1 to saddle 2", "its_parts_by_ωB97M-V_kJ_per_mol": {"energy_in_a_vacuum": 64.4, "the_continuum": -23.3, "zero_point_energy": -3.5, "thermal_enthalpy": -4.3, "minus_T_times_entropy": 8.0}, "the_same_rise_by_the_structures'_B3LYP-D4_kJ_per_mol": 18.2}, "rates": [{"celsius": 25, "barrier_by_ωB97M-V_kJ_per_mol": 41.2, "log10_of_the_rate_per_second_with_1_mol_per_L_of_etchant": {"ωB97M-V": 5.6, "PBE0-D3(BJ)": 7.2, "r²SCAN-D4": 6.9, "LC-ωPBE-D3(BJ)": 7.1, "ωB97M-V in C-PCM": 2.9}}, {"celsius": 80, "barrier_by_ωB97M-V_kJ_per_mol": 45.8, "log10_of_the_rate_per_second_with_1_mol_per_L_of_etchant": {"ωB97M-V": 6.1, "PBE0-D3(BJ)": 5.9, "r²SCAN-D4": 7.6, "LC-ωPBE-D3(BJ)": 5.9, "ωB97M-V in C-PCM": 4.3}}], "other_minima": [{"point": "intermediate 3", "what": "an intermediate with the bond whole, and a new group other than water on the metal", "molecules": "Si₃TiH₁₀O₄F⁻ + 3 H₂O", "free_energy_at_25_C_kJ_per_mol": {"ωB97M-V": 16.5, "PBE0-D3(BJ)": 23.7, "r²SCAN-D4": 12.8, "LC-ωPBE-D3(BJ)": 19.0, "ωB97M-V in C-PCM": 15.8}, "energy_without_thermal_terms_by_ωB97M-V_kJ_per_mol": -81.4, "note": "It's the same molecule as intermediate 2, but for its conformer and any protons away from the centre, with a like group named as the one that leaves. So no saddle need be crossed between them.", "centre": "Ti2", "centre's_charge": 1.4, "centre's_neighbours": [{"atoms": "Ti2–O7", "group": "O(Si), which leaves", "length_ang": 1.94, "bond_order": 0.61, "charge": -0.97, "hydrogen_bonds_accepted": 1}, {"atoms": "Ti2–O1", "group": "O", "length_ang": 1.664, "bond_order": 1.8, "charge": -0.75, "hydrogen_bonds_accepted": 0, "angle_from_the_leaving_atom": 114}, {"atoms": "Ti2–O3", "group": "O(Si)", "length_ang": 1.93, "bond_order": 0.63, "charge": -0.97, "hydrogen_bonds_accepted": 1, "angle_from_the_leaving_atom": 131}, {"atoms": "Ti2–O5", "group": "OH(Si)", "length_ang": 2.235, "bond_order": 0.24, "charge": -0.86, "hydrogen_bonds_accepted": 0, "angle_from_the_leaving_atom": 82}, {"atoms": "Ti2–F9", "group": "F", "length_ang": 1.877, "bond_order": 0.64, "charge": -0.6, "hydrogen_bonds_accepted": 0, "angle_from_the_leaving_atom": 92}]}], "net_reaction": {"about": "That bond's reaction with the neutral reagent, between separate molecules in the continuum with no explicit water, each at 1 mol/L but for water, which is pure. Against eight measured equilibria, ωB97M-V's net reactions are 28 kJ/mol (109%) too favourable for the four in which HF replaces a borate's OH, and 6 (47%) off on average for the rest. Against the NBS tables (Wagman et al., J. Phys. Chem. Ref. Data 11, Suppl. 2, 1982), ωB97M-V in SMD hydrates a lone HF 14 kJ/mol (43%) too weakly, and a water 4 kJ/mol (16%) too strongly, which by itself makes the side with HF too high.", "smiles": "F + [OH][Ti]([O][SiH3])([O][SiH3])[O][SiH3] >> O[SiH3] + [OH][Ti]([F])([O][SiH3])[O][SiH3]", "free_energy_at_25_C_kJ_per_mol": {"ωB97M-V": -30.3, "PBE0-D3(BJ)": -27.1, "r²SCAN-D4": -32.3, "LC-ωPBE-D3(BJ)": -30.6, "CCSD(T)": -24.0, "ωB97M-V in C-PCM": -25.7}, "energy_without_thermal_terms_by_ωB97M-V_kJ_per_mol": -28.5}, "other_saddles_or_held_points": {"about": "These are the structures' own B3LYP-D4 energies, with no thermal terms, above the reactants' complex. None is on the paths above.", "list": [{"between": ["intermediate 3", "intermediate 1"], "is_a_saddle": true, "energy_kJ_per_mol": 8.1, "changing_bonds_ang": ["O–H 1.27", "O–H 1.16"]}, {"between": ["intermediate 1", "an intermediate with the bond whole, and a new group other than water on the metal"], "is_a_saddle": true, "energy_kJ_per_mol": 28.7, "changing_bonds_ang": ["Ti–F 2.31", "F–H 1.11", "O–H 1.24"]}, {"between": ["the reactants' complex", "intermediate 2"], "is_a_saddle": true, "energy_kJ_per_mol": 40.3, "changing_bonds_ang": ["Ti–F 2.36", "O–H 1.82", "F–H 1.11", "O–H 1.25"]}, {"between": ["the reactants' complex", "intermediate 3"], "is_a_saddle": true, "energy_kJ_per_mol": 41.3, "changing_bonds_ang": ["Ti–F 2.48", "F–H 1.06", "O–H 1.32"]}]}, "starts_in_the_search": 9299, "doubts": ["Some of these results are doubtful; see the notes after them."], "series": ["M(OSiH₃)₂(OH)–OSiH₃, in which what changes is the element M", "Ti(OSiH₃)₂(OH)–OSiH₃ with each etchant"], "structures_ang": {"the separate cluster": ["O 1.269 -1.423 2.219", "Ti 0.492 -0.618 0.782", "O -1.179 -0.075 1.178", "Si -2.641 0.679 1.158", "O 1.432 0.839 0.281", "Si 1.769 2.335 -0.317", "O 0.451 -1.814 -0.571", "Si 0.223 -2.368 -2.105", "H 1.344 -1.009 3.094", "H -2.449 2.135 0.949", "H -3.471 0.128 0.058", "H -3.324 0.451 2.455", "H 2.360 2.204 -1.671", "H 2.735 3.013 0.581", "H 0.523 3.136 -0.398", "H -1.205 -2.221 -2.484", "H 1.065 -1.593 -3.049", "H 0.605 -3.800 -2.161"], "the reactants' complex": ["O -0.416 -1.612 -0.391", "Ti 0.591 -0.146 -0.147", "O 0.772 0.461 1.596", "Si 0.964 0.177 3.193", "O 2.254 -0.974 -0.211", "Si 3.841 -0.987 0.181", "O 0.841 0.952 -1.615", "Si 0.462 1.863 -2.917", "F -2.940 -1.833 -0.369", "O -1.318 1.022 0.016", "O -2.934 -0.330 1.761", "O -3.026 0.223 -1.958", "H -1.424 -1.708 -0.389", "H -0.349 -0.113 3.829", "H 1.861 -0.986 3.424", "H 1.556 1.372 3.850", "H 4.297 -2.382 0.415", "H 4.651 -0.406 -0.923", "H 4.089 -0.192 1.413", "H -0.381 3.022 -2.522", "H -0.284 1.059 -3.921", "H 1.705 2.376 -3.549", "H -1.855 0.661 0.766", "H -1.896 0.871 -0.774", "H -2.417 -0.774 2.450", "H -2.998 -0.987 1.013", "H -2.583 -0.008 -2.788", "H -3.062 -0.625 -1.433"], "saddle 1": ["O 1.318 -1.936 -0.748", "Ti 0.930 -0.159 -0.613", "O -0.634 0.288 -1.407", "Si -1.936 0.946 -2.150", "O 1.008 0.459 1.086", "Si 0.974 1.325 2.477", "O 2.240 0.689 -1.524", "Si 3.129 2.002 -1.965", "F -0.854 -2.009 0.678", "O -2.495 -2.988 -1.133", "O 0.241 -2.640 2.985", "O -2.366 -0.015 1.529", "H -1.881 -2.599 -0.458", "H -1.527 1.560 -3.439", "H -2.542 1.987 -1.282", "H -2.944 -0.113 -2.414", "H 2.295 1.965 2.700", "H 0.677 0.420 3.617", "H -0.072 2.374 2.401", "H 4.365 1.543 -2.642", "H 3.487 2.794 -0.762", "H 2.342 2.850 -2.895", "H 0.592 -2.379 -0.246", "H -2.787 -2.233 -1.665", "H 0.411 -1.797 3.430", "H -0.174 -2.387 2.121", "H -1.780 -0.739 1.192", "H -2.016 0.791 1.124"], "intermediate 1": ["O -0.135 1.064 -2.107", "Ti -1.341 0.245 -0.379", "O -1.505 -1.246 -1.592", "Si -0.711 -2.662 -1.697", "O -2.384 -0.455 1.007", "Si -2.018 -1.133 2.450", "O 0.263 -0.406 0.342", "Si 1.747 -0.823 0.842", "F -2.810 1.076 -1.233", "O -0.943 1.989 0.403", "O 1.437 2.972 0.957", "O 2.248 2.173 -1.504", "H 2.074 2.468 -0.571", "H -1.276 -3.479 -2.807", "H -0.822 -3.464 -0.447", "H 0.740 -2.467 -1.978", "H -1.303 -2.425 2.283", "H -3.277 -1.392 3.197", "H -1.166 -0.232 3.271", "H 2.160 -0.005 2.016", "H 1.785 -2.255 1.244", "H 2.757 -0.621 -0.232", "H -1.549 2.694 0.131", "H 0.518 2.595 0.805", "H 0.019 0.382 -2.778", "H 1.800 2.472 1.703", "H 2.930 1.488 -1.430", "H 0.761 1.448 -1.897"], "saddle 2": ["O 2.246 0.049 1.709", "Ti 1.258 -0.065 0.380", "O -0.474 -0.717 1.069", "Si -1.140 -1.195 2.475", "O 1.547 -1.828 -0.382", "Si 0.796 -3.268 -0.381", "O 0.346 1.815 0.351", "Si 0.270 2.976 1.511", "F 2.282 0.647 -1.107", "O -2.114 -0.525 -1.052", "O -1.034 1.790 -1.637", "O 0.985 1.400 -3.281", "H 0.891 0.648 -3.885", "H -2.111 -2.300 2.240", "H -1.883 -0.083 3.134", "H -0.113 -1.682 3.437", "H 0.526 -3.772 0.996", "H -0.511 -3.228 -1.100", "H 1.644 -4.285 -1.065", "H 1.608 3.582 1.742", "H -0.213 2.420 2.801", "H -0.667 4.043 1.072", "H -1.533 -0.667 -0.255", "H -1.894 -1.250 -1.657", "H -1.513 0.907 -1.527", "H -0.396 1.861 -0.679", "H -0.356 1.652 -2.369", "H 1.555 1.074 -2.541"], "intermediate 2": ["O 2.359 -1.374 -0.753", "Ti 0.868 -1.285 -0.020", "O -0.620 -1.462 -1.250", "Si -1.039 -0.824 -2.696", "O 0.953 -0.506 1.744", "Si 1.890 0.526 2.594", "O 0.733 0.852 -0.666", "Si 1.966 1.754 -1.326", "F 0.607 -3.019 0.649", "O -1.427 1.914 0.278", "O -1.796 -0.041 2.115", "O -2.774 -1.957 0.372", "H -2.125 1.851 -0.393", "H -1.910 -1.785 -3.427", "H 0.151 -0.545 -3.543", "H -1.803 0.443 -2.536", "H 1.616 1.941 2.218", "H 3.336 0.264 2.364", "H 1.611 0.379 4.048", "H 2.323 1.208 -2.653", "H 3.151 1.729 -0.438", "H 1.478 3.147 -1.466", "H -2.004 -1.866 -0.244", "H -0.105 1.313 -0.322", "H -0.838 -0.259 2.115", "H -1.664 1.234 0.968", "H -2.203 -0.761 1.577", "H -2.734 -2.871 0.691"], "saddle 3": ["O 0.388 1.849 0.979", "Ti 1.612 1.487 -0.131", "O 2.513 -0.056 0.354", "Si 2.567 -1.480 1.150", "O 0.947 1.429 -1.858", "Si -0.306 1.191 -2.879", "O -0.433 -1.037 -0.407", "Si -0.474 -2.431 -1.276", "F 2.853 2.851 -0.081", "O -2.359 -0.364 1.336", "O -0.428 0.462 3.161", "O -2.248 2.298 0.513", "H 0.222 -0.239 3.321", "H 3.920 -1.661 1.740", "H 1.571 -1.533 2.253", "H 2.309 -2.614 0.227", "H -0.199 2.152 -4.011", "H -1.616 1.412 -2.213", "H -0.285 -0.183 -3.440", "H -0.477 -3.628 -0.392", "H -1.681 -2.503 -2.144", "H 0.738 -2.457 -2.125", "H -1.758 -0.207 2.102", "H -2.513 0.550 1.001", "H -1.174 -0.828 0.226", "H -0.056 0.980 2.399", "H -1.268 2.202 0.643", "H -2.362 2.358 -0.447"], "the products' complex": ["O -0.624 -1.255 -0.969", "Ti -1.680 -0.417 0.066", "O -1.477 -1.309 1.721", "Si -0.809 -1.368 3.199", "O -0.848 1.177 0.628", "Si 0.432 2.175 0.678", "O 1.396 -2.557 0.104", "Si 2.531 -1.565 0.769", "F -3.443 -1.056 -0.128", "O -2.513 0.947 -1.467", "O -0.598 2.190 -2.847", "O 1.037 0.034 -2.656", "H 0.064 1.449 -2.856", "H -1.830 -1.755 4.213", "H -0.242 -0.053 3.604", "H 0.285 -2.376 3.258", "H 0.965 2.282 2.063", "H 1.537 1.707 -0.200", "H 0.044 3.544 0.238", "H 3.281 -0.814 -0.274", "H 1.924 -0.573 1.693", "H 3.474 -2.426 1.520", "H -1.841 1.443 -2.017", "H -3.111 0.509 -2.091", "H 0.448 -0.464 -2.027", "H -0.818 2.351 -3.776", "H 1.809 0.283 -2.126", "H 0.606 -2.104 -0.318"], "intermediate 3": ["O -1.690 -1.908 1.225", "Ti -1.394 -0.460 0.459", "O -1.288 -0.652 -1.458", "Si -0.889 -1.784 -2.565", "O 0.775 -0.987 0.363", "Si 1.454 -2.465 0.718", "O -0.718 0.920 1.643", "Si 0.437 1.030 2.794", "F -3.084 0.353 0.382", "O -0.230 1.887 -2.022", "O -1.124 3.230 0.231", "O 2.030 0.853 -0.947", "H 1.318 -0.289 -0.139", "H -1.438 -1.405 -3.895", "H 0.588 -1.912 -2.701", "H -1.432 -3.120 -2.198", "H 1.288 -2.750 2.160", "H 0.808 -3.531 -0.081", "H 2.896 -2.391 0.378", "H 0.060 2.083 3.776", "H 1.754 1.409 2.213", "H 0.608 -0.249 3.532", "H -0.694 1.025 -1.929", "H -0.594 2.434 -1.285", "H -1.037 2.426 0.801", "H -2.070 3.440 0.234", "H 2.409 1.490 -0.323", "H 1.257 1.322 -1.367"]}, "notes_on_the_results": {"doubts": ["For saddle 3: the surface is so flat that the vibrations don't confirm it as a saddle."]}, "run_times": ["search by a learned potential (OrbMol-v2) plus a model of solvation (28 atoms): 756 s on 32 vCPUs (Intel Xeon).", "convergence of saddles, with the descents to their ends, by B3LYP-D4 in C-PCM water, in PySCF, 10 runs (28 atoms): 429 to 3,477 s each on 16 vCPUs (AMD EPYC, Intel Xeon).", "relaxation of the lowest candidates by B3LYP-D4 in C-PCM water, in PySCF, 6 runs (28 atoms): 413 to 851 s each on 16 vCPUs (AMD EPYC, Intel Xeon).", "search by a learned potential (OrbMol-v2) plus a model of solvation, 6 runs (10 to 28 atoms): 97 to 2,560 s each on 16 vCPUs (AMD EPYC, Intel Xeon).", "vibrations by B3LYP-D4 in C-PCM water, in PySCF, 10 runs (28 atoms): 567 to 1,251 s each on 32 vCPUs (AMD EPYC, Intel Xeon).", "def2-TZVPD single points in PySCF, in four functionals in SMD water, and in ωB97M-V also in C-PCM and a vacuum, 13 runs (28 atoms): 685 to 1,186 s each on 8 vCPUs (AMD EPYC, Intel Xeon).", "relaxation of the lowest candidates by B3LYP-D4 in C-PCM water, in PySCF, 2 runs (14 to 18 atoms): 323 to 382 s each on 8 vCPUs (AMD EPYC).", "vibrations by B3LYP-D4 in C-PCM water, in PySCF, 2 runs (14 to 18 atoms): 192 to 321 s each on 16 vCPUs (AMD EPYC).", "relaxation of the lowest candidates by B3LYP-D4 in C-PCM water, in PySCF, 3 runs (2 to 10 atoms): 12 to 149 s each on 4 vCPUs (AMD EPYC, Intel Xeon).", "vibrations by B3LYP-D4 in C-PCM water, in PySCF, 3 runs (2 to 10 atoms): 7 to 75 s each on 4 vCPUs (AMD EPYC, Intel Xeon).", "search by a learned potential (OrbMol-v2) plus a model of solvation, 2 runs (2 to 6 atoms): 11 to 18 s each on 4 vCPUs (AMD EPYC).", "def2-TZVPD single points in PySCF, in four functionals in SMD water, and in ωB97M-V also in C-PCM and a vacuum, 5 runs (2 to 18 atoms): 11 to 432 s each on 4 vCPUs (AMD EPYC, Intel Xeon)."]}